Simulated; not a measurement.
{"formula": "Fe2CoPt4Cu", "space_group": "P4mm", "property": "magnetocrystalline anisotropy and orbital moments", "method": {"name": "r²SCAN with spin–orbit coupling, in the projected form, by second variation, summed by tetrahedra", "program": "dft", "known_error": "On 20 ferromagnetic metals in our tests, given their measured structures and orders, it had the measured easy direction for 16 and the anisotropy constant within a factor of two for 10, but another order can reverse its sign. r²SCAN has no unique form for spins that can tilt. On 60 random magnets with small cells, in the DFT code but with smearing, older PAW data and coarser k-meshes, the spin–orbit part in its multicollinear form, which we trust less, differed from the projected form's by a median of 21%, and had the other sign for 6. In the projected form, second variation came within 10% of self-consistent runs for 56 of the 58 of those that had both."}, "notes": ["The anisotropy field is 2K/M, the magnetic hardness is √(K/μ₀M²), and the bound on the energy product is for a coercivity as large as that field.", "With so heavy an element, second variation can be a third off a self-consistent result.", "The anisotropy is for 0 K, and includes the dipolar energy. We haven't tested the orbital moments against measurements.", "An element's sites are numbered as they come in the structure.", "The remaining notes are on the crystal's structure and ground state.", "r²SCAN puts the magnetic metals Cr, Fe and Co too low in energy beside many of their compounds, so one that has been made can seem unstable, most of all where that element is among its competing phases.", "r²SCAN can give a metal moments that are too large, or that the real one lacks, and can choose the wrong order."], "structure": {"cell": {"a": 2.728, "c": 14.667}, "sites": [["Fe", "1a", 0, 0, 0], ["Fe", "1a", 0, 0, 0.2543], ["Co", "1a", 0, 0, 0.5065], ["Pt", "1b", 0.5, 0.5, 0.1275], ["Pt", "1b", 0.5, 0.5, 0.3813], ["Pt", "1b", 0.5, 0.5, 0.6272], ["Pt", "1b", 0.5, 0.5, 0.8763], ["Cu", "1a", 0, 0, 0.7513]], "relaxed_in": "r²SCAN", "starting_structure": "a calculated one, made by putting other elements into a structure from the Materials Project or the Crystallography Open Database and relaxing it with the learned potential PET-OMat"}, "values": {"anisotropy_constant_MJ_per_m3": 6.95, "anisotropy_energy_meV_per_magnetic_atom": 1.6, "easy_axis": "c", "direction_is_clear_of_the_k_point_error": true, "anisotropy_field_T": 17, "magnetic_hardness_parameter": 2.82, "bound_on_the_energy_product_kJ_per_m3": 219, "spin_magnetisation_T": 1.05, "orbital_moments_μB": {"spins along c": {"Fe1": 0.065, "Fe2": 0.07, "Co": 0.098, "Pt1": 0.074, "Pt2": 0.082, "Pt3": 0.063, "Pt4": 0.047, "Cu": -0.002}, "spins along a": {"Fe1": 0.061, "Fe2": 0.072, "Co": 0.075, "Pt1": 0.081, "Pt2": 0.09, "Pt3": 0.072, "Pt4": 0.068, "Cu": -0.013}}}, "ground_state": {"method": "r²SCAN", "program": "dft", "energy_above_hull_meV_per_atom": 53, "magnetic_order": "ferromagnetic"}, "notes_on_the_results": {"notes": ["Spin–orbit coupling is added to the collinear state by second variation. In r²SCAN the spin moments within atomic spheres are Fe1 3.30, Fe2 3.30, Co 2.22, Pt1 0.41, Pt2 0.41, Pt3 0.28, Pt4 0.28 μB. The magnetic atoms are taken to be those of Fe1, Fe2 and Co.", "The easy axis is c. Spins at right angles to it, along a, cost 1.58 meV per magnetic atom more, so K = 6.95 MJ/m³, to within about 0.12 from the k-points and how they are summed.", "In meV per magnetic atom, the energy along a less that along c is made of +1.65 from spin–orbit coupling in second variation with smearing, +0.00 from removing the smearing and −0.06 from the dipolar fields between the atoms (without a sample's shape). Half the change in each element's spin–orbit energy is Fe −0.32, Co −0.07, Pt +1.87, Cu +0.03. That splits what two elements cause together equally between them, and would add up to the first part if second order were exact.", "Orbital moments are means over a site's atoms, projected on orthogonalised (Löwdin) atomic orbitals, in second variation, and positive where parallel to the atom's spin.", "The dipolar part is summed over the spin density of the run without spin–orbit coupling. It leaves out each atom's field on itself, taking an atom to be all the points that lie nearest to it.", "In its projected form, r²SCAN sees the spin density only along the direction that is being tested, so a tilt of the spins away from that direction has no exchange field.", "The finest k-mesh has 10,800 points. The directions' energies are summed on it by tetrahedra, which have no smearing but converge more slowly with the k-mesh. The density, the spin and orbital moments and the elements' shares have a Gaussian smearing of 0.1 eV. The PAW data and the cutoff, of 627 eV, are the defaults of the DFT code."]}, "run_times": {"this_property": ["r²SCAN single point (8 atoms, 400 k-points, spin-polarised): 61 s on 4 vCPUs (Intel Xeon).", "NumPy and SciPy, dipolar sum over the spin density: 5 s on 4 vCPUs (Intel Xeon).", "r²SCAN single point with force-theorem magnetic anisotropy, continued from the converged state, 2 runs (8 atoms, 400 k-points, spin-polarised): 7.2 min (3,200-point k-mesh for the non-self-consistent bands) and 14 min (10,800-point k-mesh for the non-self-consistent bands) on 4 vCPUs (Intel Xeon).", "Together these used 90 vCPU-minutes."]}}